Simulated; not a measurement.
{"material": "amorphous Hf₀.₇Nb₀.₃O₂.₁₅ on GaN", "family": "amorphous insulators on GaN and silicon carbide", "design": {"channel": "GaN", "host": "Hf", "guest": "Nb", "share": 0.3, "nitrogen": 0}, "what": "one periodic stack of amorphous Hf₀.₇Nb₀.₃O₂.₁₅ and GaN(0001), with two interfaces", "formula": "Ga120Hf23Nb10H18N120O80", "method": "Quenched from the melt with the learned potential PET-MAD, and partly relaxed in r²SCAN with the channel's inner planes held. The barriers use this stack's line-up, HSE06 edges for the channel, and dielectric-dependent PBE0 edges for the vibrating glass. The channel is two mirrored halves, whose backs are capped with hydrogen and face each other across a gap.", "check_against_measurements": {"summary": "Barriers for holes were compared with 18 photoemission values from three groups, mostly of simple oxides on GaN. A change of insulator within one group's values was 0.63 eV off, against 1.03 eV for predicting no change, but among the metal oxides alone it was hardly better than predicting no change. Barriers for electrons failed the same check (1.6 eV off, no better than no change), and oxynitrides, the interface's own dipole and the other properties are unchecked.", "properties": {"barrier for holes": {"bar": "missed, with an error in a change of 0.63 eV, where 0.5 was allowed and predicting no change gives 1.03", "least_change_taken_as_resolved": "0.65 eV"}}, "failed": {"barrier for electrons": "an error in a change of 1.63 eV, against a bar of 0.50 and 1.60 for predicting no change"}}, "known_limit": "Against 12 measured cases on GaN and SiC, ten of this method's conduction edges were within about 0.8 eV, as often high as low. MgO's was about 3 eV too low, and that of an oxide of Al and Ti 1.5 eV too high. So a change in the barrier for electrons between insulators was no better than predicting none.", "caveats": ["By our own rule, a cell is partly crystallised if its cations' strongest Bragg peak is over half a perfect crystal's. Glassy ones have 0.15 to 0.4 of it, and some lie between.", "The hybrid's gaps of these glasses can miss those of real films by about 2 eV either way. Silica's is 9.9 eV against a measured 8.9 (Afanas'ev and Stesmans, 2000), and MgO's barriers on GaN are 2.3 eV for holes and 0.1 for electrons, against a measured 1.2 and 2.8 (Supardan and colleagues, 2019)."], "against_photoemission": "This very pair wasn't compared. In the check's HfO₂ on GaN, the barrier for holes is 0.31 eV above the median of 2 series of measurements (whose values span 1.3 eV). This design may miss by another amount.", "quench_ps": 13.8, "partly_crystallised": false, "strongest_bragg_peak_of_the_cations": 0.259, "barriers_ev": {"electrons": 1.611, "holes": 0.81}, "r2scan_gap_at_one_k_point_ev": 2.402, "largest_force_left_ev_angstrom": 0.094, "structure_from_learned_potential": {"lattice_angstrom": [[9.567, 5.524, 0.0], [-9.567, 5.524, 0.0], [0.0, 0.0, 45.997]], "sites_fractional": [["Ga", 0.992, 0.4957, 0.612], ["Ga", 0.1574, 0.8354, 0.6092], ["Ga", 0.9976, 0.0033, 0.6125], ["Ga", 0.1637, 0.3351, 0.6107], ["Ga", 0.3327, 0.6703, 0.6091], ["Ga", 0.3282, 0.1689, 0.6094], ["Ga", 0.4934, 0.5007, 0.6103], ["Ga", 0.6612, 0.8328, 0.603], ["Ga", 0.4933, 0.0032, 0.6094], ["Ga", 0.6621, 0.3349, 0.6114], ["Ga", 0.8289, 0.6691, 0.6091], ["Ga", 0.8233, 0.1658, 0.6103], ["N", 0.1599, 0.6658, 0.598], ["N", 0.3262, 0.0006, 0.5952], ["N", 0.161, 0.1678, 0.5964], ["N", 0.3282, 0.5004, 0.5953], ["N", 0.4979, 0.8394, 0.595], ["N", 0.4965, 0.3352, 0.5961], ["N", 0.6591, 0.6652, 0.5952], ["N", 0.8298, 0.0015, 0.5971], ["N", 0.6598, 0.1682, 0.5959], ["N", 0.8297, 0.5011, 0.5968], ["N", 0.9938, 0.8378, 0.5952], ["N", 0.994, 0.3308, 0.5969], ["Ga", 0.165, 0.6661, 0.5543], ["Ga", 0.3322, 0.0004, 0.5533], ["Ga", 0.166, 0.1668, 0.554], ["Ga", 0.3327, 0.4993, 0.5535], ["Ga", 0.4984, 0.8342, 0.5524], ["Ga", 0.4998, 0.3334, 0.5538], ["Ga", 0.6655, 0.6646, 0.5526], ["Ga", 0.8354, 0.002, 0.5533], ["Ga", 0.6656, 0.1672, 0.5536], ["Ga", 0.8329, 0.4995, 0.5541], ["Ga", 0.9995, 0.8346, 0.5534], ["Ga", 0.9999, 0.3335, 0.5541], ["N", 0.0, 0.5, 0.5396], ["N", 0.1667, 0.8333, 0.5396], ["N", 0.0, 0.0, 0.5396], ["N", 0.1667, 0.3333, 0.5396], ["N", 0.3333, 0.6667, 0.5396], ["N", 0.3333, 0.1667, 0.5396], ["N", 0.5, 0.5, 0.5396], ["N", 0.6667, 0.8333, 0.5396], ["N", 0.5, 0.0, 0.5396], ["N", 0.6667, 0.3333, 0.5396], ["N", 0.8333, 0.6667, 0.5396], ["N", 0.8333, 0.1667, 0.5396], ["Ga", 0.0, 0.5, 0.4971], ["Ga", 0.1667, 0.8333, 0.4971], ["Ga", 0.0, 0.0, 0.4971], ["Ga", 0.1667, 0.3333, 0.4971], ["Ga", 0.3333, 0.6667, 0.4971], ["Ga", 0.3333, 0.1667, 0.4971], ["Ga", 0.5, 0.5, 0.4971], ["Ga", 0.6667, 0.8333, 0.4971], ["Ga", 0.5, 0.0, 0.4971], ["Ga", 0.6667, 0.3333, 0.4971], ["Ga", 0.8333, 0.6667, 0.4971], ["Ga", 0.8333, 0.1667, 0.4971], ["N", 0.1667, 0.6667, 0.4831], ["N", 0.3333, 1.0, 0.4831], ["N", 0.1667, 0.1667, 0.4831], ["N", 0.3333, 0.5, 0.4831], ["N", 0.5, 0.8333, 0.4831], ["N", 0.5, 0.3333, 0.4831], ["N", 0.6667, 0.6667, 0.4831], ["N", 0.8333, 1.0, 0.4831], ["N", 0.6667, 0.1667, 0.4831], ["N", 0.8333, 0.5, 0.4831], ["N", 0.0, 0.8333, 0.4831], ["N", 1.0, 0.3333, 0.4831], ["Ga", 0.1667, 0.6667, 0.4406], ["Ga", 0.3333, 1.0, 0.4406], ["Ga", 0.1667, 0.1667, 0.4406], ["Ga", 0.3333, 0.5, 0.4406], ["Ga", 0.5, 0.8333, 0.4406], ["Ga", 0.5, 0.3333, 0.4406], ["Ga", 0.6667, 0.6667, 0.4406], ["Ga", 0.8333, 1.0, 0.4406], ["Ga", 0.6667, 0.1667, 0.4406], ["Ga", 0.8333, 0.5, 0.4406], ["Ga", 0.0, 0.8333, 0.4406], ["Ga", 1.0, 0.3333, 0.4406], ["N", 0.0, 0.5, 0.4267], ["N", 0.1667, 0.8333, 0.4267], ["N", 0.0, 0.0, 0.4267], ["N", 0.1667, 0.3333, 0.4267], ["N", 0.3333, 0.6667, 0.4267], ["N", 0.3333, 0.1667, 0.4267], ["N", 0.5, 0.5, 0.4267], ["N", 0.6667, 0.8333, 0.4267], ["N", 0.5, 0.0, 0.4267], ["N", 0.6667, 0.3333, 0.4267], ["N", 0.8333, 0.6667, 0.4267], ["N", 0.8333, 0.1667, 0.4267], ["Ga", 0.0, 0.5, 0.3841], ["Ga", 0.1667, 0.8333, 0.3841], ["Ga", 0.0, 0.0, 0.3841], ["Ga", 0.1667, 0.3333, 0.3841], ["Ga", 0.3333, 0.6667, 0.3841], ["Ga", 0.3333, 0.1667, 0.3841], ["Ga", 0.5, 0.5, 0.3841], ["Ga", 0.6667, 0.8333, 0.3841], ["Ga", 0.5, 0.0, 0.3841], ["Ga", 0.6667, 0.3333, 0.3841], ["Ga", 0.8333, 0.6667, 0.3841], ["Ga", 0.8333, 0.1667, 0.3841], ["N", 0.1667, 0.6667, 0.3702], ["N", 0.3333, 1.0, 0.3702], ["N", 0.1667, 0.1667, 0.3702], ["N", 0.3333, 0.5, 0.3702], ["N", 0.5, 0.8333, 0.3702], ["N", 0.5, 0.3333, 0.3702], ["N", 0.6667, 0.6667, 0.3702], ["N", 0.8333, 1.0, 0.3702], ["N", 0.6667, 0.1667, 0.3702], ["N", 0.8333, 0.5, 0.3702], ["N", 0.0, 0.8333, 0.3702], ["N", 1.0, 0.3333, 0.3702], ["H", 0.3333, 1.0, 0.348], ["H", 0.1667, 0.1667, 0.348], ["H", 0.3333, 0.5, 0.348], ["H", 0.5, 0.8333, 0.348], ["H", 0.6667, 0.6667, 0.348], ["H", 0.6667, 0.1667, 0.348], ["H", 0.8333, 0.5, 0.348], ["H", 0.0, 0.8333, 0.348], ["H", 1.0, 0.3333, 0.348], ["Ga", 0.9987, 0.4961, 0.9997], ["Ga", 0.164, 0.8311, 0.0012], ["Ga", 0.0035, 0.0005, 0.0035], ["Ga", 0.1676, 0.3329, 0.0014], ["Ga", 0.3306, 0.6667, 0.0], ["Ga", 0.3369, 0.1734, 0.9965], ["Ga", 0.5019, 0.5005, 0.9992], ["Ga", 0.6646, 0.8322, 0.0027], ["Ga", 0.4968, 0.9961, 0.9997], ["Ga", 0.6694, 0.3315, 0.9988], ["Ga", 0.8321, 0.671, 0.0017], ["Ga", 0.8338, 0.161, 0.9997], ["N", 0.163, 0.6636, 0.0142], ["N", 0.3329, 0.003, 0.0122], ["N", 0.1723, 0.1692, 0.0146], ["N", 0.3349, 0.5016, 0.0134], ["N", 0.4957, 0.8313, 0.0146], ["N", 0.5049, 0.3347, 0.0129], ["N", 0.6639, 0.6655, 0.0152], ["N", 0.8336, 0.9979, 0.015], ["N", 0.666, 0.1623, 0.0129], ["N", 0.8336, 0.5015, 0.0128], ["N", 0.0009, 0.8325, 0.0156], ["N", 0.9972, 0.3289, 0.0143], ["Ga", 0.1661, 0.666, 0.0565], ["Ga", 0.3336, 0.0015, 0.0556], ["Ga", 0.1688, 0.1677, 0.0567], ["Ga", 0.3342, 0.5007, 0.0562], ["Ga", 0.4988, 0.833, 0.0568], ["Ga", 0.5006, 0.3333, 0.0556], ["Ga", 0.6659, 0.6659, 0.057], ["Ga", 0.8334, 0.0003, 0.0571], ["Ga", 0.6666, 0.1661, 0.0559], ["Ga", 0.8334, 0.4999, 0.056], ["Ga", 0.0003, 0.8329, 0.0574], ["Ga", 0.9995, 0.3326, 0.0565], ["N", 0.0, 0.5, 0.0704], ["N", 0.1667, 0.8333, 0.0704], ["N", 0.0, 0.0, 0.0704], ["N", 0.1667, 0.3333, 0.0704], ["N", 0.3333, 0.6667, 0.0704], ["N", 0.3333, 0.1667, 0.0704], ["N", 0.5, 0.5, 0.0704], ["N", 0.6667, 0.8333, 0.0704], ["N", 0.5, 0.0, 0.0704], ["N", 0.6667, 0.3333, 0.0704], ["N", 0.8333, 0.6667, 0.0704], ["N", 0.8333, 0.1667, 0.0704], ["Ga", 0.0, 0.5, 0.1129], ["Ga", 0.1667, 0.8333, 0.1129], ["Ga", 0.0, 0.0, 0.1129], ["Ga", 0.1667, 0.3333, 0.1129], ["Ga", 0.3333, 0.6667, 0.1129], ["Ga", 0.3333, 0.1667, 0.1129], ["Ga", 0.5, 0.5, 0.1129], ["Ga", 0.6667, 0.8333, 0.1129], ["Ga", 0.5, 0.0, 0.1129], ["Ga", 0.6667, 0.3333, 0.1129], ["Ga", 0.8333, 0.6667, 0.1129], ["Ga", 0.8333, 0.1667, 0.1129], ["N", 0.1667, 0.6667, 0.1268], ["N", 0.3333, 1.0, 0.1268], ["N", 0.1667, 0.1667, 0.1268], ["N", 0.3333, 0.5, 0.1268], ["N", 0.5, 0.8333, 0.1268], ["N", 0.5, 0.3333, 0.1268], ["N", 0.6667, 0.6667, 0.1268], ["N", 0.8333, 1.0, 0.1268], ["N", 0.6667, 0.1667, 0.1268], ["N", 0.8333, 0.5, 0.1268], ["N", 0.0, 0.8333, 0.1268], ["N", 1.0, 0.3333, 0.1268], ["Ga", 0.1667, 0.6667, 0.1694], ["Ga", 0.3333, 1.0, 0.1694], ["Ga", 0.1667, 0.1667, 0.1694], ["Ga", 0.3333, 0.5, 0.1694], ["Ga", 0.5, 0.8333, 0.1694], ["Ga", 0.5, 0.3333, 0.1694], ["Ga", 0.6667, 0.6667, 0.1694], ["Ga", 0.8333, 1.0, 0.1694], ["Ga", 0.6667, 0.1667, 0.1694], ["Ga", 0.8333, 0.5, 0.1694], ["Ga", 0.0, 0.8333, 0.1694], ["Ga", 1.0, 0.3333, 0.1694], ["N", 0.0, 0.5, 0.1833], ["N", 0.1667, 0.8333, 0.1833], ["N", 0.0, 0.0, 0.1833], ["N", 0.1667, 0.3333, 0.1833], ["N", 0.3333, 0.6667, 0.1833], ["N", 0.3333, 0.1667, 0.1833], ["N", 0.5, 0.5, 0.1833], ["N", 0.6667, 0.8333, 0.1833], ["N", 0.5, 0.0, 0.1833], ["N", 0.6667, 0.3333, 0.1833], ["N", 0.8333, 0.6667, 0.1833], ["N", 0.8333, 0.1667, 0.1833], ["Ga", 0.0, 0.5, 0.2259], ["Ga", 0.1667, 0.8333, 0.2259], ["Ga", 0.0, 0.0, 0.2259], ["Ga", 0.1667, 0.3333, 0.2259], ["Ga", 0.3333, 0.6667, 0.2259], ["Ga", 0.3333, 0.1667, 0.2259], ["Ga", 0.5, 0.5, 0.2259], ["Ga", 0.6667, 0.8333, 0.2259], ["Ga", 0.5, 0.0, 0.2259], ["Ga", 0.6667, 0.3333, 0.2259], ["Ga", 0.8333, 0.6667, 0.2259], ["Ga", 0.8333, 0.1667, 0.2259], ["N", 0.1667, 0.6667, 0.2398], ["N", 0.3333, 1.0, 0.2398], ["N", 0.1667, 0.1667, 0.2398], ["N", 0.3333, 0.5, 0.2398], ["N", 0.5, 0.8333, 0.2398], ["N", 0.5, 0.3333, 0.2398], ["N", 0.6667, 0.6667, 0.2398], ["N", 0.8333, 1.0, 0.2398], ["N", 0.6667, 0.1667, 0.2398], ["N", 0.8333, 0.5, 0.2398], ["N", 0.0, 0.8333, 0.2398], ["N", 1.0, 0.3333, 0.2398], ["H", 0.3333, 1.0, 0.2619], ["H", 0.1667, 0.1667, 0.2619], ["H", 0.3333, 0.5, 0.2619], ["H", 0.5, 0.8333, 0.2619], ["H", 0.6667, 0.6667, 0.2619], ["H", 0.6667, 0.1667, 0.2619], ["H", 0.8333, 0.5, 0.2619], ["H", 0.0, 0.8333, 0.2619], ["H", 1.0, 0.3333, 0.2619], ["O", 0.8426, 0.718, 0.9105], ["Hf", 0.3614, 0.92, 0.8207], ["Hf", 0.8079, 0.528, 0.732], ["O", 0.0219, 0.0116, 0.9637], ["O", 0.6409, 0.1254, 0.7603], ["O", 0.2571, 0.1266, 0.8432], ["Hf", 0.0286, 0.1655, 0.9362], ["O", 0.6642, 0.1152, 0.8329], ["O", 0.2645, 0.8569, 0.6989], ["O", 0.4621, 0.8747, 0.7904], ["O", 0.436, 0.1175, 0.807], ["O", 0.3114, 0.7415, 0.7449], ["O", 0.8345, 0.1356, 0.9583], ["Hf", 0.2174, 0.0412, 0.7376], ["O", 0.1584, 0.0277, 0.78], ["O", 0.0846, 0.8251, 0.7472], ["O", 0.3287, 0.1712, 0.6502], ["O", 0.5231, 0.52, 0.9593], ["Hf", 0.5014, 0.2289, 0.8507], ["O", 0.1488, 0.8248, 0.9607], ["O", 0.1956, 0.2331, 0.909], ["Nb", 0.4819, 0.9045, 0.7478], ["O", 0.9975, 0.0237, 0.6527], ["Hf", 0.3969, 0.3475, 0.9251], ["O", 0.2967, 0.6702, 0.96], ["O", 0.4694, 0.5975, 0.711], ["O", 0.6334, 0.6805, 0.8164], ["O", 0.8269, 0.7033, 0.6469], ["O", 0.3924, 0.0184, 0.7448], ["Nb", 0.8402, 0.3311, 0.9326], ["O", 0.4689, 0.5124, 0.7749], ["O", 0.0083, 0.9256, 0.8596], ["Hf", 0.7541, 0.5302, 0.8857], ["O", 0.8758, 0.4795, 0.9099], ["O", 0.1652, 0.2821, 0.8004], ["O", 0.7943, 0.6431, 0.8499], ["O", 0.3874, 0.2431, 0.7569], ["O", 0.8608, 0.6343, 0.7873], ["O", 0.9805, 0.5329, 0.7451], ["Hf", 0.6698, 0.6854, 0.9353], ["O", 0.6509, 0.3333, 0.6514], ["O", 0.1386, 0.8643, 0.6487], ["Hf", 0.3547, 0.3943, 0.7373], ["O", 0.1907, 0.9225, 0.9098], ["O", 0.7462, 0.9237, 0.8539], ["O", 0.4633, 0.3672, 0.8235], ["O", 0.5872, 0.5134, 0.9069], ["O", 0.1555, 0.8077, 0.8116], ["O", 0.9986, 0.4605, 0.96], ["Hf", 0.1838, 0.0725, 0.8843], ["O", 0.1831, 0.5534, 0.6951], ["Nb", 0.8401, 0.8329, 0.8414], ["Nb", 0.0227, 0.8093, 0.7864], ["Nb", 0.6418, 0.7497, 0.7242], ["O", 0.7953, 0.8398, 0.6989], ["Nb", 0.8535, 0.2986, 0.6763], ["O", 0.9135, 0.8843, 0.8036], ["O", 0.6758, 0.3842, 0.7652], ["O", 0.6509, 0.8356, 0.9627], ["O", 0.3621, 0.2175, 0.9577], ["O", 0.9311, 0.3368, 0.7943], ["O", 0.7097, 0.3213, 0.9594], ["O", 0.2621, 0.5734, 0.8044], ["Hf", 0.1356, 0.6669, 0.7196], ["O", 0.1661, 0.3322, 0.9613], ["O", 0.9702, 0.2397, 0.6931], ["O", 0.8322, 0.7203, 0.9631], ["Hf", 0.9472, 0.8256, 0.6765], ["Hf", 0.1157, 0.1851, 0.6836], ["Nb", 0.6395, 0.9704, 0.9339], ["Hf", 0.5003, 0.3409, 0.6734], ["Hf", 0.6383, 0.5079, 0.7991], ["O", 0.5916, 0.7954, 0.7621], ["O", 0.2016, 0.4346, 0.7494], ["Hf", 0.5919, 0.9648, 0.864], ["O", 0.4219, 0.15, 0.6989], ["O", 0.6846, 0.3705, 0.8205], ["Hf", 0.2991, 0.8365, 0.9312], ["O", 0.9941, 0.0011, 0.9108], ["O", 0.5773, 0.4102, 0.7143], ["O", 0.4793, 0.9086, 0.9066], ["O", 0.4453, 0.9853, 0.6484], ["O", 0.485, 0.9642, 0.959], ["O", 0.7271, 0.6573, 0.7417], ["O", 0.9467, 0.6662, 0.7009], ["Nb", 0.1848, 0.5092, 0.9326], ["O", 0.6707, 0.8499, 0.9108], ["O", 0.3777, 0.6806, 0.6467], ["Nb", 0.1257, 0.4127, 0.7861], ["Hf", 0.4775, 0.6928, 0.7986], ["O", 0.3987, 0.2251, 0.8908], ["Hf", 0.7227, 0.2411, 0.798], ["Nb", 0.3096, 0.9881, 0.6708], ["O", 0.1888, 0.6535, 0.9106], ["Hf", 0.2952, 0.201, 0.8031], ["O", 0.7287, 0.1405, 0.9112], ["O", 0.4864, 0.491, 0.6504], ["O", 0.3203, 0.3493, 0.693], ["O", 0.3316, 0.4989, 0.9184], ["O", 0.5806, 0.8975, 0.7156], ["O", 0.0173, 0.3333, 0.917], ["Hf", 0.5552, 0.2251, 0.7364], ["O", 0.6603, 0.3329, 0.8766], ["O", 0.7534, 0.3248, 0.7094], ["O", 0.7768, 0.1554, 0.6497], ["O", 0.1301, 0.0012, 0.6956], ["Hf", 0.0051, 0.8556, 0.9357], ["O", 0.4257, 0.0155, 0.8597], ["O", 0.1766, 0.3475, 0.6509], ["Hf", 0.3241, 0.5298, 0.6737], ["O", 0.1665, 0.1925, 0.7294], ["O", 0.4591, 0.8083, 0.84], ["O", 0.9561, 0.4483, 0.6518]]}, "structure_after_r2scan": {"lattice_angstrom": [[9.567, 5.524, 0.0], [-9.567, 5.524, 0.0], [0.0, 0.0, 45.997]], "sites_fractional": [["Ga", 0.9961, 0.4957, 0.6123], ["Ga", 0.1618, 0.835, 0.6091], ["Ga", 0.002, 0.0033, 0.6129], ["Ga", 0.1679, 0.3348, 0.611], ["Ga", 0.3373, 0.6694, 0.6093], ["Ga", 0.3317, 0.1688, 0.6097], ["Ga", 0.4973, 0.4998, 0.6103], ["Ga", 0.6627, 0.8322, 0.6042], ["Ga", 0.4972, 0.0028, 0.6089], ["Ga", 0.666, 0.335, 0.6115], ["Ga", 0.8334, 0.6691, 0.6096], ["Ga", 0.8273, 0.1664, 0.6108], ["N", 0.1643, 0.6654, 0.5981], ["N", 0.3298, 0.001, 0.5953], ["N", 0.1649, 0.1677, 0.5964], ["N", 0.332, 0.4997, 0.5953], ["N", 0.5005, 0.8391, 0.5946], ["N", 0.4999, 0.3343, 0.5961], ["N", 0.6636, 0.6661, 0.5957], ["N", 0.8325, 0.0009, 0.5976], ["N", 0.6642, 0.1684, 0.596], ["N", 0.8337, 0.5009, 0.5969], ["N", 0.998, 0.8379, 0.5954], ["N", 0.9978, 0.3308, 0.5971], ["Ga", 0.1656, 0.6659, 0.5545], ["Ga", 0.3326, 0.0006, 0.5534], ["Ga", 0.1666, 0.1669, 0.5542], ["Ga", 0.333, 0.4991, 0.5536], ["Ga", 0.499, 0.8342, 0.5525], ["Ga", 0.5002, 0.3331, 0.554], ["Ga", 0.6661, 0.665, 0.553], ["Ga", 0.8354, 0.0018, 0.5538], ["Ga", 0.6664, 0.1675, 0.5538], ["Ga", 0.8335, 0.4996, 0.5543], ["Ga", 0.9999, 0.8347, 0.5537], ["Ga", 0.0004, 0.3334, 0.5544], ["N", 0.0, 0.5, 0.5396], ["N", 0.1667, 0.8333, 0.5396], ["N", 0.0, 0.0, 0.5396], ["N", 0.1667, 0.3333, 0.5396], ["N", 0.3333, 0.6667, 0.5396], ["N", 0.3333, 0.1667, 0.5396], ["N", 0.5, 0.5, 0.5396], ["N", 0.6667, 0.8333, 0.5396], ["N", 0.5, 0.0, 0.5396], ["N", 0.6667, 0.3333, 0.5396], ["N", 0.8333, 0.6667, 0.5396], ["N", 0.8333, 0.1667, 0.5396], ["Ga", 0.0, 0.5, 0.4971], ["Ga", 0.1667, 0.8333, 0.4971], ["Ga", 0.0, 0.0, 0.4971], ["Ga", 0.1667, 0.3333, 0.4971], ["Ga", 0.3333, 0.6667, 0.4971], ["Ga", 0.3333, 0.1667, 0.4971], ["Ga", 0.5, 0.5, 0.4971], ["Ga", 0.6667, 0.8333, 0.4971], ["Ga", 0.5, 0.0, 0.4971], ["Ga", 0.6667, 0.3333, 0.4971], ["Ga", 0.8333, 0.6667, 0.4971], ["Ga", 0.8333, 0.1667, 0.4971], ["N", 0.1667, 0.6667, 0.4831], ["N", 0.3333, 1.0, 0.4831], ["N", 0.1667, 0.1667, 0.4831], ["N", 0.3333, 0.5, 0.4831], ["N", 0.5, 0.8333, 0.4831], ["N", 0.5, 0.3333, 0.4831], ["N", 0.6667, 0.6667, 0.4831], ["N", 0.8333, 1.0, 0.4831], ["N", 0.6667, 0.1667, 0.4831], ["N", 0.8333, 0.5, 0.4831], ["N", 0.0, 0.8333, 0.4831], ["N", 1.0, 0.3333, 0.4831], ["Ga", 0.1667, 0.6667, 0.4406], ["Ga", 0.3333, 1.0, 0.4406], ["Ga", 0.1667, 0.1667, 0.4406], ["Ga", 0.3333, 0.5, 0.4406], ["Ga", 0.5, 0.8333, 0.4406], ["Ga", 0.5, 0.3333, 0.4406], ["Ga", 0.6667, 0.6667, 0.4406], ["Ga", 0.8333, 1.0, 0.4406], ["Ga", 0.6667, 0.1667, 0.4406], ["Ga", 0.8333, 0.5, 0.4406], ["Ga", 0.0, 0.8333, 0.4406], ["Ga", 1.0, 0.3333, 0.4406], ["N", 0.0, 0.5, 0.4267], ["N", 0.1667, 0.8333, 0.4267], ["N", 0.0, 0.0, 0.4267], ["N", 0.1667, 0.3333, 0.4267], ["N", 0.3333, 0.6667, 0.4267], ["N", 0.3333, 0.1667, 0.4267], ["N", 0.5, 0.5, 0.4267], ["N", 0.6667, 0.8333, 0.4267], ["N", 0.5, 0.0, 0.4267], ["N", 0.6667, 0.3333, 0.4267], ["N", 0.8333, 0.6667, 0.4267], ["N", 0.8333, 0.1667, 0.4267], ["Ga", 0.0, 0.5, 0.3841], ["Ga", 0.1667, 0.8333, 0.3841], ["Ga", 0.0, 0.0, 0.3841], ["Ga", 0.1667, 0.3333, 0.3841], ["Ga", 0.3333, 0.6667, 0.3841], ["Ga", 0.3333, 0.1667, 0.3841], ["Ga", 0.5, 0.5, 0.3841], ["Ga", 0.6667, 0.8333, 0.3841], ["Ga", 0.5, 0.0, 0.3841], ["Ga", 0.6667, 0.3333, 0.3841], ["Ga", 0.8333, 0.6667, 0.3841], ["Ga", 0.8333, 0.1667, 0.3841], ["N", 0.1667, 0.6667, 0.3702], ["N", 0.3333, 1.0, 0.3702], ["N", 0.1667, 0.1667, 0.3702], ["N", 0.3333, 0.5, 0.3702], ["N", 0.5, 0.8333, 0.3702], ["N", 0.5, 0.3333, 0.3702], ["N", 0.6667, 0.6667, 0.3702], ["N", 0.8333, 1.0, 0.3702], ["N", 0.6667, 0.1667, 0.3702], ["N", 0.8333, 0.5, 0.3702], ["N", 0.0, 0.8333, 0.3702], ["N", 1.0, 0.3333, 0.3702], ["H", 0.3333, 1.0, 0.348], ["H", 0.1667, 0.1667, 0.348], ["H", 0.3333, 0.5, 0.348], ["H", 0.5, 0.8333, 0.348], ["H", 0.6667, 0.6667, 0.348], ["H", 0.6667, 0.1667, 0.348], ["H", 0.8333, 0.5, 0.348], ["H", 0.0, 0.8333, 0.348], ["H", 1.0, 0.3333, 0.348], ["Ga", 0.0012, 0.4957, 0.9994], ["Ga", 0.165, 0.8305, 0.001], ["Ga", 0.0049, 0.0004, 0.0027], ["Ga", 0.1691, 0.3323, 0.0009], ["Ga", 0.3322, 0.6661, 0.0001], ["Ga", 0.339, 0.1733, 0.9966], ["Ga", 0.5043, 0.5007, 0.9986], ["Ga", 0.6664, 0.8321, 0.0022], ["Ga", 0.4989, 0.9967, 0.0001], ["Ga", 0.6715, 0.3315, 0.9985], ["Ga", 0.8338, 0.6713, 0.0008], ["Ga", 0.8367, 0.162, 0.9996], ["N", 0.1648, 0.6634, 0.0142], ["N", 0.3341, 0.0024, 0.0123], ["N", 0.1734, 0.1686, 0.0143], ["N", 0.3368, 0.501, 0.0131], ["N", 0.4979, 0.8311, 0.0145], ["N", 0.5072, 0.3351, 0.0128], ["N", 0.6661, 0.6659, 0.0148], ["N", 0.8353, 0.9977, 0.0147], ["N", 0.6685, 0.163, 0.013], ["N", 0.8359, 0.502, 0.0124], ["N", 0.0018, 0.8327, 0.0153], ["N", 0.9998, 0.3293, 0.0143], ["Ga", 0.1661, 0.6659, 0.0564], ["Ga", 0.3336, 0.0014, 0.0556], ["Ga", 0.1687, 0.1675, 0.0564], ["Ga", 0.3344, 0.5004, 0.056], ["Ga", 0.4992, 0.8329, 0.0567], ["Ga", 0.5009, 0.3335, 0.0555], ["Ga", 0.6661, 0.666, 0.0567], ["Ga", 0.8336, 0.0002, 0.0569], ["Ga", 0.667, 0.1663, 0.0559], ["Ga", 0.8337, 0.5002, 0.0557], ["Ga", 0.0001, 0.833, 0.0571], ["Ga", 0.9999, 0.3326, 0.0564], ["N", 0.0, 0.5, 0.0704], ["N", 0.1667, 0.8333, 0.0704], ["N", 0.0, 0.0, 0.0704], ["N", 0.1667, 0.3333, 0.0704], ["N", 0.3333, 0.6667, 0.0704], ["N", 0.3333, 0.1667, 0.0704], ["N", 0.5, 0.5, 0.0704], ["N", 0.6667, 0.8333, 0.0704], ["N", 0.5, 0.0, 0.0704], ["N", 0.6667, 0.3333, 0.0704], ["N", 0.8333, 0.6667, 0.0704], ["N", 0.8333, 0.1667, 0.0704], ["Ga", 0.0, 0.5, 0.1129], ["Ga", 0.1667, 0.8333, 0.1129], ["Ga", 0.0, 0.0, 0.1129], ["Ga", 0.1667, 0.3333, 0.1129], ["Ga", 0.3333, 0.6667, 0.1129], ["Ga", 0.3333, 0.1667, 0.1129], ["Ga", 0.5, 0.5, 0.1129], ["Ga", 0.6667, 0.8333, 0.1129], ["Ga", 0.5, 0.0, 0.1129], ["Ga", 0.6667, 0.3333, 0.1129], ["Ga", 0.8333, 0.6667, 0.1129], ["Ga", 0.8333, 0.1667, 0.1129], ["N", 0.1667, 0.6667, 0.1268], ["N", 0.3333, 1.0, 0.1268], ["N", 0.1667, 0.1667, 0.1268], ["N", 0.3333, 0.5, 0.1268], ["N", 0.5, 0.8333, 0.1268], ["N", 0.5, 0.3333, 0.1268], ["N", 0.6667, 0.6667, 0.1268], ["N", 0.8333, 1.0, 0.1268], ["N", 0.6667, 0.1667, 0.1268], ["N", 0.8333, 0.5, 0.1268], ["N", 0.0, 0.8333, 0.1268], ["N", 1.0, 0.3333, 0.1268], ["Ga", 0.1667, 0.6667, 0.1694], ["Ga", 0.3333, 1.0, 0.1694], ["Ga", 0.1667, 0.1667, 0.1694], ["Ga", 0.3333, 0.5, 0.1694], ["Ga", 0.5, 0.8333, 0.1694], ["Ga", 0.5, 0.3333, 0.1694], ["Ga", 0.6667, 0.6667, 0.1694], ["Ga", 0.8333, 1.0, 0.1694], ["Ga", 0.6667, 0.1667, 0.1694], ["Ga", 0.8333, 0.5, 0.1694], ["Ga", 0.0, 0.8333, 0.1694], ["Ga", 1.0, 0.3333, 0.1694], ["N", 0.0, 0.5, 0.1833], ["N", 0.1667, 0.8333, 0.1833], ["N", 0.0, 0.0, 0.1833], ["N", 0.1667, 0.3333, 0.1833], ["N", 0.3333, 0.6667, 0.1833], ["N", 0.3333, 0.1667, 0.1833], ["N", 0.5, 0.5, 0.1833], ["N", 0.6667, 0.8333, 0.1833], ["N", 0.5, 0.0, 0.1833], ["N", 0.6667, 0.3333, 0.1833], ["N", 0.8333, 0.6667, 0.1833], ["N", 0.8333, 0.1667, 0.1833], ["Ga", 0.0, 0.5, 0.2259], ["Ga", 0.1667, 0.8333, 0.2259], ["Ga", 0.0, 0.0, 0.2259], ["Ga", 0.1667, 0.3333, 0.2259], ["Ga", 0.3333, 0.6667, 0.2259], ["Ga", 0.3333, 0.1667, 0.2259], ["Ga", 0.5, 0.5, 0.2259], ["Ga", 0.6667, 0.8333, 0.2259], ["Ga", 0.5, 0.0, 0.2259], ["Ga", 0.6667, 0.3333, 0.2259], ["Ga", 0.8333, 0.6667, 0.2259], ["Ga", 0.8333, 0.1667, 0.2259], ["N", 0.1667, 0.6667, 0.2398], ["N", 0.3333, 1.0, 0.2398], ["N", 0.1667, 0.1667, 0.2398], ["N", 0.3333, 0.5, 0.2398], ["N", 0.5, 0.8333, 0.2398], ["N", 0.5, 0.3333, 0.2398], ["N", 0.6667, 0.6667, 0.2398], ["N", 0.8333, 1.0, 0.2398], ["N", 0.6667, 0.1667, 0.2398], ["N", 0.8333, 0.5, 0.2398], ["N", 0.0, 0.8333, 0.2398], ["N", 1.0, 0.3333, 0.2398], ["H", 0.3333, 1.0, 0.2619], ["H", 0.1667, 0.1667, 0.2619], ["H", 0.3333, 0.5, 0.2619], ["H", 0.5, 0.8333, 0.2619], ["H", 0.6667, 0.6667, 0.2619], ["H", 0.6667, 0.1667, 0.2619], ["H", 0.8333, 0.5, 0.2619], ["H", 0.0, 0.8333, 0.2619], ["H", 1.0, 0.3333, 0.2619], ["O", 0.8456, 0.7184, 0.9089], ["Hf", 0.3899, 0.9084, 0.8219], ["Hf", 0.8472, 0.5366, 0.737], ["O", 0.0246, 0.0096, 0.9628], ["O", 0.6686, 0.1252, 0.7614], ["O", 0.2771, 0.1188, 0.8435], ["Hf", 0.0354, 0.1644, 0.9348], ["O", 0.7019, 0.0934, 0.8331], ["O", 0.2829, 0.8627, 0.6998], ["O", 0.4886, 0.8669, 0.7909], ["O", 0.4582, 0.1047, 0.8087], ["O", 0.3454, 0.7462, 0.7434], ["O", 0.8406, 0.1377, 0.9586], ["Hf", 0.2463, 0.0367, 0.7363], ["O", 0.1839, 0.0207, 0.7794], ["O", 0.1131, 0.8221, 0.747], ["O", 0.337, 0.17, 0.6506], ["O", 0.529, 0.5195, 0.9588], ["Hf", 0.515, 0.2172, 0.8523], ["O", 0.1489, 0.8201, 0.9608], ["O", 0.205, 0.2313, 0.9086], ["Nb", 0.5165, 0.908, 0.7486], ["O", 0.0147, 0.0237, 0.6528], ["Hf", 0.4043, 0.3442, 0.9249], ["O", 0.3005, 0.6667, 0.9601], ["O", 0.4949, 0.6026, 0.7094], ["O", 0.6638, 0.6771, 0.8163], ["O", 0.843, 0.6978, 0.6478], ["O", 0.4237, 0.0192, 0.7448], ["Nb", 0.8448, 0.3287, 0.9327], ["O", 0.5016, 0.5105, 0.7752], ["O", 0.0302, 0.9015, 0.8604], ["Hf", 0.7639, 0.5246, 0.8861], ["O", 0.8881, 0.4846, 0.9114], ["O", 0.1984, 0.2794, 0.799], ["O", 0.8087, 0.6173, 0.8474], ["O", 0.4115, 0.2365, 0.7585], ["O", 0.8888, 0.6302, 0.7834], ["O", 0.0196, 0.5345, 0.7467], ["Hf", 0.6726, 0.6836, 0.9337], ["O", 0.658, 0.3327, 0.6513], ["O", 0.1533, 0.8607, 0.6488], ["Hf", 0.3874, 0.3906, 0.7373], ["O", 0.199, 0.9207, 0.9104], ["O", 0.7755, 0.9079, 0.855], ["O", 0.4892, 0.3581, 0.8238], ["O", 0.5939, 0.5096, 0.9063], ["O", 0.1839, 0.8015, 0.8116], ["O", 0.0039, 0.4569, 0.9601], ["Hf", 0.1946, 0.0681, 0.8839], ["O", 0.2011, 0.5545, 0.6936], ["Nb", 0.8628, 0.8156, 0.8413], ["Nb", 0.0559, 0.8091, 0.7863], ["Nb", 0.6688, 0.7517, 0.7229], ["O", 0.8217, 0.8471, 0.6978], ["Nb", 0.876, 0.3048, 0.6774], ["O", 0.9426, 0.8766, 0.8043], ["O", 0.6978, 0.3861, 0.7658], ["O", 0.6542, 0.8335, 0.962], ["O", 0.3669, 0.2156, 0.9578], ["O", 0.9603, 0.3272, 0.7943], ["O", 0.7137, 0.3201, 0.9593], ["O", 0.2912, 0.569, 0.8036], ["Hf", 0.1661, 0.6694, 0.72], ["O", 0.1699, 0.329, 0.9608], ["O", 0.9908, 0.2431, 0.6933], ["O", 0.8344, 0.718, 0.9619], ["Hf", 0.9671, 0.8181, 0.6773], ["Hf", 0.1337, 0.1834, 0.6837], ["Nb", 0.6406, 0.969, 0.9344], ["Hf", 0.5103, 0.339, 0.6741], ["Hf", 0.6698, 0.4981, 0.8018], ["O", 0.6221, 0.7948, 0.7616], ["O", 0.2339, 0.4366, 0.7486], ["Hf", 0.6198, 0.9486, 0.8654], ["O", 0.4339, 0.147, 0.6996], ["O", 0.71, 0.3523, 0.8215], ["Hf", 0.3022, 0.8322, 0.9316], ["O", 0.0023, 0.0001, 0.9094], ["O", 0.5747, 0.4003, 0.7158], ["O", 0.4815, 0.8992, 0.908], ["O", 0.459, 0.9874, 0.6481], ["O", 0.4892, 0.9656, 0.9596], ["O", 0.7551, 0.6597, 0.7388], ["O", 0.9731, 0.665, 0.7022], ["Nb", 0.1895, 0.5063, 0.9322], ["O", 0.6751, 0.8526, 0.9092], ["O", 0.3988, 0.6803, 0.6458], ["Nb", 0.1555, 0.4094, 0.7851], ["Hf", 0.5077, 0.6837, 0.7974], ["O", 0.4085, 0.216, 0.8918], ["Hf", 0.7531, 0.2246, 0.8002], ["Nb", 0.3238, 0.9891, 0.6709], ["O", 0.1941, 0.6513, 0.9105], ["Hf", 0.3211, 0.1926, 0.8026], ["O", 0.7348, 0.1386, 0.9116], ["O", 0.4996, 0.4883, 0.65], ["O", 0.3345, 0.3511, 0.6927], ["O", 0.3367, 0.4959, 0.9183], ["O", 0.6141, 0.9059, 0.716], ["O", 0.0222, 0.3312, 0.9164], ["Hf", 0.5815, 0.2275, 0.7372], ["O", 0.6723, 0.3275, 0.8783], ["O", 0.7751, 0.3327, 0.7105], ["O", 0.7933, 0.1631, 0.6506], ["O", 0.1472, 0.9978, 0.6953], ["Hf", 0.0092, 0.8541, 0.9348], ["O", 0.4632, 0.0121, 0.8603], ["O", 0.1921, 0.3463, 0.6508], ["Hf", 0.345, 0.5315, 0.6738], ["O", 0.1973, 0.1898, 0.7293], ["O", 0.4865, 0.7974, 0.8413], ["O", 0.9718, 0.4529, 0.6522]]}, "definitions": "The barrier for holes is the channel's valence edge less the insulator's, and that for electrons is the insulator's conduction edge less the channel's. By our own rule, the glass's valence edge passes over one filled level for every 20 anions, which in oxides usually puts it 0.2 to 0.7 eV under the highest, and with nitrogen can put it further. Its conduction edge passes over up to as many empty levels that are spread over fewer than ten atoms.", "run_times": ["r²SCAN and HSE06 on the channel's crystal (4 atoms): 11 s on 16 vCPUs (Intel Xeon).", "melt, quench and vibrations of the glass with PET-MAD, 6 runs (104 atoms): 2,087 to 2,902 s each on 4 vCPUs (AMD EPYC).", "r²SCAN relaxation of the glass in the DFT code, 6 runs (104 atoms): 132 to 905 s each on 16 vCPUs (AMD EPYC, Intel Xeon).", "levels of the glass in the DFT code, once with HSE06 and twice with dielectric-dependent PBE0, 6 runs (104 atoms): 396 to 592 s each on 16 vCPUs (AMD EPYC, Intel Xeon).", "melt and quench of the insulator on the channel with PET-MAD, 10 runs (281 atoms): 957 to 2,094 s each on 16 vCPUs (AMD EPYC).", "r²SCAN relaxation of the stack in the DFT code, 10 runs (371 atoms): 484 to 1,614 s each on 16 vCPUs (Intel Xeon)."]}